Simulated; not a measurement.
{"formula": "Ti2PtZn2", "space_group": "I4/mmm", "property": "magnetic moments under pressure", "method": {"name": "r²SCAN, from cells of slightly less and more volume with the shape and atoms relaxed, at 0 K", "program": "dft", "known_error": "In our tests of r²SCAN on three strongly magnetic metals, the net moment's fall with pressure was within 12% of the measured one in two of them, but three times too small in YFe₂, and in 29 crystals whose d ln m/d ln V was 1 or more, another meta-GGA found no magnetic order in half, and typically differed by a factor of two in the rest."}, "notes": ["The values leave out spin–orbit coupling.", "The remaining notes are on the crystal's structure and ground state.", "r²SCAN can give a metal moments that are too large, or that the real one lacks, and can choose the wrong order."], "values": {"log_moment_slope_with_log_volume": 0.88, "hydrostatic_bulk_modulus_GPa": 136}, "structure": {"cell": {"a": 2.823, "c": 18.954}, "sites": [["Ti", "4e", 0, 0, 0.3988], ["Pt", "2a", 0, 0, 0], ["Zn", "4e", 0, 0, 0.2042]], "relaxed_in": "r²SCAN", "starting_structure": "a calculated one from the Alexandria database"}, "ground_state": {"method": "r²SCAN", "program": "dft", "energy_above_hull_meV_per_atom": 73, "magnetic_order": "antiferromagnetic"}, "notes_on_the_results": {"notes": ["With 2% less and more volume (steps of 0.02 in ln V), and the shape and atoms relaxed, in the same magnetic order, the pressure changes by +2.86 and −2.60 GPa, which is a bulk modulus of 136 GPa. Each 1% of volume changes a by 0.29% and c by 0.42%.", "The integral of the spin density's size, which is 0.39 μB per atom, changes by −1.74% when squeezed and by +1.80% when stretched, so d ln m/d ln V is 0.88."]}, "run_times": {"this_property": ["r²SCAN relaxation in a fixed cell, 5 runs (5 atoms, 1,323 k-points, spin-polarised): from 16 s (2 steps) to 52 s (4 steps) on 16 vCPUs (Intel Xeon), summing to 2.6 min."]}}